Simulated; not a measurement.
{"formula": "NdIr2Si2", "space_group": "P4/nmm", "property": "Mössbauer parameters", "of": {"nucleus": "193Ir"}, "method": {"name": "r²SCAN", "program": "our DFT code", "known_error": "These runs use's own PAW data, which differ from the ground state's."}, "notes": ["Spin–orbit coupling is left out, which can move the gradients at and beside Ir. In our tests it moved some heavy elements' by next to nothing, and Bi's in Bi₂Se₃ by over half.", "The remaining notes are on the crystal's structure and ground state.", "A real form can lie above another if it is made at high pressure or temperature. DFT can also misrank two forms, as r²SCAN puts rutile above anatase, and hcp Co above bcc.", "Nd is calculated as trivalent, with its 4f electrons held in the core, so their moment and levels are left out. Its PAW file is pslibrary's, regenerated with an added f projector that was set by agreement with VASP.", "The ground state's values with spin–orbit coupling are our DFT code's without it, plus the changes that VASP finds in r²SCAN, since our DFT code can't add it with our PAW files that hold 4f electrons in the core."], "caution": "Some of these results are doubtful; see the notes after them.", "structure": {"origin_choice": 2, "cell": {"a": 4.169, "c": 9.868}, "sites": [["Nd", "2c", 0.25, 0.25, 0.2554], ["Ir", "2a", 0.75, 0.25, 0], ["Ir", "2c", 0.25, 0.25, 0.6266], ["Si", "2b", 0.75, 0.25, 0.5], ["Si", "2c", 0.25, 0.25, 0.8711]], "relaxed_in": "r²SCAN", "starting_structure": "a calculated one from the Materials Project"}, "values": {"sites": {"Ir1": {"isomer_shift_mm_per_s": -0.01, "quadrupole_splitting_mm_per_s": 1.54, "Vzz_1e21_V_per_m2": 10.0, "asymmetry": 0, "Vzz_axis": "along c"}, "Ir2": {"isomer_shift_mm_per_s": 1.29, "quadrupole_splitting_mm_per_s": -0.31, "Vzz_1e21_V_per_m2": -2.02, "asymmetry": 0, "Vzz_axis": "along c (towards a neighbouring Si)"}}, "mean_isomer_shift_mm_per_s": 0.64}, "ground_state": {"method": "r²SCAN", "program": "our DFT code", "energy_above_hull_meV_per_atom": 26, "magnetic_order_without_4f_moments": "none"}, "notes_on_the_results": {"notes": ["The parameters are for atoms at rest. Velocities are for the γ ray of 73 keV. The splitting has the sign of eQVzz, for the ground level's tabulated quadrupole moment Q of +751 mb (Stone, IAEA, INDC(NDS)-0833, 2021). A site's number counts its element's sites in the structure's order.", "At Ir2, a coarser mesh of k-points changes the quadrupole splitting by 0.07 mm/s.", "By Löwdin's projections in our DFT code, Ir1's d orbitals hold 8.09 electrons, and dxy + dx²−y² − (dxz + dyz)/2 − dz² is −0.21, with z along the axis of Vzz; Ir2's d orbitals hold 8.14 electrons, and dxy + dx²−y² − (dxz + dyz)/2 − dz² is −0.02, with z along the axis of Vzz. These counts move charge from anions to cations, so they compare only between sites with like neighbours, and to about 0.03 electron. A positive imbalance makes Vzz more positive, but uneven p orbitals, which aren't counted, often outweigh it.", "The isomer shift is against Ir metal, from the density at the nucleus by a straight line that is fitted to the measured shifts of 7 sites. So few sites make the known error itself unsure, and five of them are complex ions, which we calculated in salts of our own choice. Any hyperfine field from the 4f moments of Nd is left out.", "The remaining notes are on the crystal's structure and ground state.", "The crystal lies 26 meV per atom above another structure of this formula, one from the Materials Project in space group I4/mmm."]}, "run_times": {"this_property": ["Our DFT code, r²SCAN single point with electric field gradients (10 atoms, 2,352 k-points): 1.7 min on 4 vCPUs (Intel Xeon).", "Our DFT code, r²SCAN single point with electric field gradients on a coarser k-mesh as a check (10 atoms, 1,152 k-points): 55 s on 4 vCPUs (Intel Xeon).", "Our DFT code, r²SCAN single point (10 atoms, 576 k-points): 19 s on 4 vCPUs (AMD EPYC).", "Together these used 12 vCPU-minutes."]}}